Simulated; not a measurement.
{"formula": "Ag7PS6", "space_group": "P2_13", "property": "surface energy and band edges", "of": {"face": "(1 1 1)", "terminations": ["3 Ag, with 3 S at 0.16 Å and 6 S at 0.26 Å beneath it as cut", "Ag, with 3 S at 1.57 Å beneath it as cut"]}, "method": {"name": "r²SCAN on a slab", "program": "dft"}, "notes": ["The cut breaks 8.5 Ag–S (2.41 to 2.78 Å) bonds per nm², besides 1.6 Ag–Ag (2.97 Å) and 1.6 Ag–S (3.08 Å) contacts, for the two new faces together.", "The slab's two sides differ, so its energy and stress are their means, and any pair of numbers is in the order of the terminations.", "The slab is bare and stoichiometric. A learned potential (PET-OMat) chose its cut.", "The remaining notes are on the crystal's structure and ground state.", "r²SCAN puts Cu's and Ag's filled d levels too high, so such a compound's gap is typically 0.6 to 1.1 eV too narrow, and can close."], "caution": "Some of these results are doubtful; see the notes after them.", "values": {"mean_surface_energy_J_per_m2": null, "ionisation_energy_eV": null, "electron_affinity_eV": null}, "structure": {"cell": {"a": 10.433}, "sites": [["Ag", "4a", 0.0983, 0.0983, 0.0983], ["Ag", "12b", 0.016, 0.3499, 0.3226], ["Ag", "12b", 0.0265, 0.762, 0.7608], ["P", "4a", 0.4982, 0.4982, 0.4982], ["S", "4a", 0.2317, 0.2317, 0.2317], ["S", "4a", 0.6132, 0.6132, 0.6132], ["S", "4a", 0.9655, 0.9655, 0.9655], ["S", "12b", 0.1065, 0.6219, 0.1153]], "relaxed_in": "r²SCAN", "starting_structure": "a calculated one from the Materials Project", "slab": {"atoms": 168, "thickness_A": 18.1, "surface_cell": {"a": 14.75, "b": 14.75, "gamma": 60.0}}}, "ground_state": {"method": "r²SCAN", "program": "dft", "energy_above_hull_meV_per_atom": 0, "magnetic_order": "none"}, "notes_on_the_results": {"notes": ["As cut, the slab has an electric field inside, from a polar cut or from charge that passes between its sides, and it wasn't relaxed. Another termination of this face needn't have one. Such a field tilts a slab's levels, and makes its energy depend on its thickness. So its figures are unreliable, and none is given as a value."], "on_the_method": {"known_error": "None applies, since it gives no value."}}, "run_times": {"this_property": ["The learned potential PET-OMat, first guess at the structure, which DFT may not use (56 atoms): 18 s on 4 vCPUs (AMD EPYC).", "The learned potential PET-OMat, screening and relaxations of candidate slabs, 4 runs: from 3.5 min (at most 128 atoms, 1 face) to 7.0 min (at most 200 atoms, 4 faces) on 16 vCPUs, summing to 19 min.", "r²SCAN relaxation in a fixed cell, 9 runs (4 k-points, cell with vacuum): from 78 s (56 atoms, 6 steps) to 7.4 min (112 atoms, 12 steps) on 16 vCPUs (Intel Xeon), summing to 36 min.", "r²SCAN single point, 16 runs: from 17 s (56 atoms, 4 k-points, cell with vacuum) to 10 min (56 atoms, 176 k-points) on 16 vCPUs, summing to 37 min.", "r²SCAN single point, 3 runs (56 atoms): from 66 s (16 k-points) to 2.1 min (12 k-points) on 4 vCPUs (Intel Xeon), summing to 5.0 min.", "r²SCAN single point with band energies, 5 runs: from 58 s (56 atoms, 3×3×3 k-mesh, bands at 1 k-point) to 18 min (168 atoms, 4 k-points, bands at 12 k-points, cell with vacuum) on 16 vCPUs (Intel Xeon), summing to 37 min.", "r²SCAN single point with band energies (56 atoms, 2×2×2 k-mesh, bands at 1 k-point): 57 s on 4 vCPUs (Intel Xeon).", "HSE06 single point with band energies (56 atoms, 4 k-points, bands at 2 k-points): 1.7 min on 32 vCPUs (Intel Xeon).", "HSE06 single point, 3 runs (cell with vacuum): from 3.9 min (112 atoms, 1 k-point) to 8.8 min (112 atoms, 2 k-points) on 16 vCPUs (Intel Xeon), summing to 17 min.", "Together these used 40 vCPU-hours.", "These runs were for 6 cuts of its faces together."]}}